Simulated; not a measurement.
{"formula": "Hf6MnAu2", "space_group": "Pmc2_1", "property": "relaxed structure and formation energy", "method": {"name": "r²SCAN", "program": "our DFT code", "known_error": "On magnetic metals in our tests, it missed measured formation enthalpies by 0.08 eV per atom and volumes by 2% on average. Its competing phases and elements may have used any of our builds. Put on one zero, their energies agreed within 0.13 meV per atom in nine of ten, but about one magnetic run in fifty ended in another state."}, "notes": ["A learned potential took the relaxation's first steps, and DFT finished it. No distortion of lower symmetry was looked for, except any that an order of spins or orbitals brings, so the crystal may be unstable against one.", "The values with spin–orbit coupling rest on a further run, with no atom moved and the spins started along c. All the others leave it out. In our tests on six compounds, our DFT code and VASP differed by 0.01 eV per atom on average in the coupling's effect on the formation energy.", "The hull is built from a list of measured and predicted phases of these elements, in the same method. Most of those were relaxed by a learned potential and then loosely by DFT, which in a few left the potential's cell as it was.", "In our tests the cohesive energies of 22 transition metals missed by 0.4 eV per atom on average, and a compound carries its elements' errors in proportion.", "The states at the Fermi level are averaged over about 0.1 eV.", "A label such as Hf1 counts that element's sites, in the structure's order.", "The formation energy is relative to hcp Hf, antiferromagnetic δ-Mn (lower in r²SCAN than its usual form) and fcc Au.", "Our list of phases has no other structure of this formula, so none was compared.", "r²SCAN can give a metal moments that are too large, or that the real one lacks, and can choose the wrong order."], "caution": "Some of these results are doubtful; see the notes after them.", "structure": {"cell": {"a": 3.408, "b": 13.321, "c": 7.837}, "sites": [["Hf", "2a", 0, 0.0488, 0], ["Hf", "2a", 0, 0.2428, 0.3906], ["Hf", "2a", 0, 0.4494, 0.9647], ["Hf", "2b", 0.5, 0.1355, 0.6812], ["Hf", "2b", 0.5, 0.2471, 0.0366], ["Hf", "2b", 0.5, 0.3737, 0.6408], ["Mn", "2a", 0, 0.2698, 0.7989], ["Au", "2b", 0.5, 0.0781, 0.2972], ["Au", "2b", 0.5, 0.4165, 0.267]], "relaxed_in": "r²SCAN", "before_relaxation": {"source": "a calculated one from the Alexandria database", "space_group": "P-62m", "cell": {"a": 7.835, "c": 3.354}, "sites": [["Hf", "3f", 0.3927, 0, 0], ["Hf", "3g", 0.7544, 0, 0.5], ["Mn", "1a", 0, 0, 0], ["Au", "2d", "1/3", "2/3", 0.5]]}}, "values": {"formation_energy_eV_per_atom": -0.233, "energy_above_hull_meV_per_atom": 106, "cohesive_energy_eV_per_atom": 5.59, "band_gap_eV": 0.0, "states_at_fermi_level_per_eV_per_atom": 0.85, "unenhanced_sommerfeld_coefficient_mJ_per_K2_per_mol_of_atoms": 2.0, "density_g_per_cm3": 14.18, "volume_Å3_per_atom": 19.77, "magnetic_order": "antiferromagnetic", "kind_of_order_is_decided_in_this_method": true, "net_moment_μB_per_formula_unit": 0.0, "formation_energy_with_spin_orbit_eV_per_atom": -0.264, "band_gap_with_spin_orbit_eV": 0.0, "states_at_fermi_level_with_spin_orbit_per_eV_per_atom": 0.83, "dimensions_of_bonding": 3, "is_polar": true, "nearest_neighbours_Å": {"Hf–Mn": 2.52, "Hf–Au": 2.87}, "neighbours": {"Hf1": "4 Au (2 at 2.88 and 2 at 2.91 Å), 8 Hf at 3.16 to 3.41 Å and 1 Mn at 3.34 Å", "Hf2": "4 Au (2 at 2.87 and 2 at 3.03 Å), 8 Hf at 3.13 to 3.41 Å and 1 Mn at 3.22 Å", "Hf3": "1 Mn at 2.72 Å, 4 Au (2 at 2.91 and 2 at 2.95 Å) and 8 Hf (4 at 3.22, 2 at 3.24 and 2 at 3.41 Å)", "Hf4": "2 Mn at 2.64 Å (81° apart), 2 Au at 2.99 and 3.11 Å and 10 Hf at 3.16 to 3.41 Å", "Hf5 and Hf6": "2 Mn at 2.52 to 2.54 Å (84 to 85° apart), 2 Au at 2.89 to 3.04 Å and 9 Hf at 3.13 to 3.41 Å", "Mn": "9 Hf (7 at 2.52 to 2.72 and 2 at 3.22 to 3.34 Å)", "Au1 and Au2": "9 Hf at 2.87 to 3.11 Å and 2 Au at 3.41 Å"}, "shortest_distances_of_other_pairs_Å": {"Mn–Mn": 3.41}, "lowest_mixture_of_other_formulas": [{"formula": "Hf2Au", "space_group": "I4/mmm", "share_of_atoms": 0.667, "formation_energy_eV_per_atom": -0.461, "structure_is_from": "the Materials Project"}, {"formula": "HfMn2", "space_group": "P6_3/mmc", "share_of_atoms": 0.167, "formation_energy_eV_per_atom": -0.192, "structure_is_from": "the Materials Project"}, {"formula": "Hf", "share_of_atoms": 0.167}], "energy_above_that_mixture_meV_per_atom": 106}, "notes_on_the_results": {"notes": ["The crystal's relaxation began in space group P-62m with 9 atoms in the primitive cell, and didn't keep that symmetry.", "Against the structure on which the magnetic orders were first compared, the lowest one's relaxation strains the crystal by up to 1.3% and shifts atoms by up to 0.28 Å."]}, "run_times": {"relaxation_and_ground_state": ["The learned potential PET-OMat, first guess at the structure, which DFT may not use (9 atoms): 8 s on 4 vCPUs (AMD EPYC).", "Our DFT code, r²SCAN single point, 11 runs (9 atoms): from 26 s (300 k-points, light settings) to 2.8 min (686 k-points, spin-polarised) on 4 vCPUs (Intel Xeon), summing to 18 min.", "Our DFT code, r²SCAN single point, 11 runs (spin-polarised): from 41 s (18 atoms, 150 k-points, light settings) to 12 min (36 atoms, 144 k-points, light settings) on 16 vCPUs (Intel Xeon), summing to 53 min.", "Our DFT code, r²SCAN relaxation, 5 runs (spin-polarised): from 57 s (9 atoms, 275 k-points, 5 steps) to 6.9 min (18 atoms, 5×5×5 k-mesh, 16 steps) on 16 vCPUs (Intel Xeon), summing to 21 min.", "Our DFT code, r²SCAN single point (18 atoms, 256 k-points, spin-polarised): 4.6 min on 16 vCPUs (Intel Xeon).", "Our DFT code, r²SCAN single point with band energies (36 atoms, 168 k-points, bands at 93 k-points, spin-polarised): 17 min on 16 vCPUs (Intel Xeon).", "Our DFT code, r²SCAN single point with density of states (36 atoms, 30 k-points, 240-point k-mesh for the density of states, spin-polarised): 4.5 min on 16 vCPUs (Intel Xeon).", "Our DFT code, r²SCAN+SOC single point with density of states (36 atoms, 30 k-points, 240-point k-mesh for the density of states): 22 min on 16 vCPUs (Intel Xeon).", "Together these used 34 vCPU-hours."]}}